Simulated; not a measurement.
{"formula": "Zr6RhGa2", "space_group": "P-62m", "property": "orbital make-up of the electronic states", "method": {"name": "r²SCAN, with Löwdin's projections of the states", "program": "our DFT code", "known_error": "In our tests on 61 crystals, our DFT code and VASP agreed within 0.05 eV on a centre and 1 point on a share nine times in ten, but another choice of orbitals often changes a share by 10 to 60% of itself, and typically moves a centre by 0.1 eV, or by 0.3 for an early metal's d and 0.7 for a metal's p."}, "notes": ["Our DFT code projects the states on free atoms' orbitals, made orthogonal by Löwdin's method, and our own script averages over energy, so counts and shares are approximate.", "A shell's centre is the mean energy of the middle 80% of its filled states, over all its element's atoms, and its marks are the means around their 10% and 90% points. Its count includes its share of the bonds, so a formally empty shell has one too.", "Energies are from the Fermi level, and states are counted down to −12 eV, or −17 for Zr 4d, Ga 4s and Ga 4p. A shell may have gaps between its marks, so its centre is a mean and needn't be a level. Weight in a distant band can pull a mark far out, and the centre too.", "Densities of states are of both spins, and are converged to about 5%, except beside narrow peaks and in dips. Those at the Fermi level are averaged over about 0.1 eV, so beside a steep edge they take in its tail.", "The rest of the states lies in shells that aren't named, such as most elements' outer s, or in no orbital, as between the atoms. Most metals' empty p shells aren't projected on, so their neighbours' counts and shares take in part of that weight."], "values": {"filled_shells": {"Zr 4d": {"electrons_per_atom": 3.0, "centre_eV": -1.53, "lower_mark_eV": -4.0, "upper_mark_eV": -0.2}, "Rh 4d": {"electrons_per_atom": 8.2, "centre_eV": -3.38, "lower_mark_eV": -4.0, "upper_mark_eV": -1.9}, "Ga 4s": {"electrons_per_atom": 1.2, "centre_eV": -6.34, "lower_mark_eV": -7.5, "upper_mark_eV": -3.4}, "Ga 4p": {"electrons_per_atom": 2.4, "centre_eV": -2.0, "lower_mark_eV": -4.2, "upper_mark_eV": -0.5}}, "states_at_the_fermi_level_per_eV_per_atom": 1.12, "mean_states_per_eV_per_atom_in_ranges_from_the_fermi_level": {"−1.5 to 0 eV": 1.09, "−0.3 to 0 eV": 0.99, "0 to 0.3 eV": 0.91, "0 to 1.5 eV": 0.7}, "shares_at_the_fermi_level_percent": {"Zr 4d": 75, "Ga 4p": 7, "Rh 4d": 4, "the rest": 15}, "states_at_the_fermi_level_per_eV_per_atom_of_its_element": {"Zr 4d": 1.25, "Rh 4d": 0.37, "Ga 4s": 0.021, "Ga 4p": 0.34}}, "structure": {"cell": {"a": 7.906, "c": 3.383}, "sites": [["Zr", "3f", 0.4056, 0, 0], ["Zr", "3g", 0.7402, 0, 0.5], ["Rh", "1a", 0, 0, 0], ["Ga", "2d", "1/3", "2/3", 0.5]], "relaxed_in": "r²SCAN", "starting_structure": "a calculated one from the Alexandria database"}, "ground_state": {"method": "r²SCAN", "program": "our DFT code", "energy_above_hull_meV_per_atom": 12, "magnetic_order": "none"}, "notes_on_the_results": {"notes": ["Within 1.5 eV of the Fermi level the density of states, per eV and atom and averaged over about 0.1 eV, is highest (1.56) at −0.45 eV. It stays above half of that from −1.03 to +0.28 eV. Within 1.5 eV of the Fermi level it is lowest (0.57) at +1.10 eV."]}, "run_times": {"this_property": ["Our DFT code, r²SCAN single point with density of states (9 atoms, 275 k-points, 1,900-point k-mesh for the density of states): 20 s on 16 vCPUs (AMD EPYC)."]}}